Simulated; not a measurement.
{"formula": "PdPt6Zn", "space_group": "P4/mmm", "property": "orbital make-up of the electronic states", "method": {"name": "r²SCAN, with Löwdin's projections of the states", "program": "our DFT code", "known_error": "In our tests on 61 crystals, our DFT code and VASP agreed within 0.05 eV on a centre and 1 point on a share nine times in ten, but another choice of orbitals often changes a share by 10 to 60% of itself, and typically moves a centre by 0.1 eV, or by 0.3 for an early metal's d and 0.7 for a metal's p."}, "notes": ["Our DFT code projects the states on free atoms' orbitals, made orthogonal by Löwdin's method, and our own script averages over energy, so counts and shares are approximate.", "A shell's centre is the mean energy of the middle 80% of its filled states, over all its element's atoms, and its marks are the means around their 10% and 90% points. Its count includes its share of the bonds, so a formally empty shell has one too.", "In our tests against measurement (in arXiv:1505.05245 and arXiv:2007.11150), r²SCAN put the d states of Zn and Cd 1.6 to 3.2 eV too high.", "Energies are from the Fermi level, and states are counted down to −12 eV, or −17 for Zn 3d. A shell may have gaps between its marks, so its centre is a mean and needn't be a level. Weight in a distant band can pull a mark far out, and the centre too.", "Densities of states are of both spins, and are converged to about 5%, except beside narrow peaks and in dips. Those at the Fermi level are averaged over about 0.1 eV, so beside a steep edge they take in its tail.", "The rest of the states lies in shells that aren't named, such as most elements' outer s, or in no orbital, as between the atoms. Most metals' empty p shells aren't projected on, so their neighbours' counts and shares take in part of that weight.", "These states are calculated without spin–orbit coupling, which would split Pt 5d."], "values": {"filled_shells": {"Pd 4d": {"electrons_per_atom": 9.3, "centre_eV": -2.79, "lower_mark_eV": -5.5, "upper_mark_eV": -0.5}, "Pt 5d": {"electrons_per_atom": 9.0, "centre_eV": -3.37, "lower_mark_eV": -6.0, "upper_mark_eV": -0.8}, "Zn 3d": {"electrons_per_atom": 10.0, "centre_eV": -7.26, "lower_mark_eV": -7.6, "upper_mark_eV": -5.9}}, "states_at_the_fermi_level_per_eV_per_atom": 1.0, "mean_states_per_eV_per_atom_in_ranges_from_the_fermi_level": {"−1.5 to 0 eV": 1.19, "−0.3 to 0 eV": 0.91, "0 to 0.3 eV": 0.99, "0 to 1.5 eV": 0.48}, "shares_at_the_fermi_level_percent": {"Pt 5d": 77, "Pd 4d": 11, "the rest": 12}, "states_at_the_fermi_level_per_eV_per_atom_of_its_element": {"Pd 4d": 0.87, "Pt 5d": 1.03, "Zn 3d": 0.012}}, "structure": {"cell": {"a": 3.918, "c": 7.795}, "sites": [["Pd", "1a", 0, 0, 0], ["Pt", "1c", 0.5, 0.5, 0], ["Pt", "1d", 0.5, 0.5, 0.5], ["Pt", "4i", 0, 0.5, 0.2553], ["Zn", "1b", 0, 0, 0.5]], "relaxed_in": "r²SCAN", "starting_structure": "a calculated one from the Alexandria database"}, "ground_state": {"method": "r²SCAN", "program": "our DFT code", "energy_above_hull_meV_per_atom": 5, "magnetic_order": "none"}, "notes_on_the_results": {"notes": ["Within 1.5 eV of the Fermi level the density of states, per eV and atom and averaged over about 0.1 eV, is highest (1.64) at −1.40 eV. Within 1.5 eV of the Fermi level it is lowest (0.18) at the upper end of that range."]}, "run_times": {"this_property": ["Our DFT code, r²SCAN single point with density of states (8 atoms, 405 k-points, 2,601-point k-mesh for the density of states): 16 s on 16 vCPUs (AMD EPYC)."]}}